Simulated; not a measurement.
{"formula": "Bi3ScTi3O12", "space_group": "Pc", "property": "refractive index and optical absorption", "method": {"name": "r²SCAN by independent particles, moved to HSE06's gap, without excitons, local fields, phonons or spin–orbit coupling", "program": "dft", "known_error": "In our tests on 54 crystals with direct gaps over 1.2 eV, it missed the refractive index measured below the gap by 3% on average, while Abbe numbers were about a quarter too high, and absorption near the edge was often only half the measured."}, "notes": ["If p, d or f levels of Bi form a band edge, spin–orbit coupling mixes them, which can brighten a weak or forbidden transition, though not one that parity forbids, and can shrink the spread between polarisations.", "The onsets share the error of HSE06's gap. In our tests on 25 oxides of early transition metals to which it gave 2 to 4 eV, HSE06 missed the measured gap, mostly an edge of absorption, by 0.4 eV on average, and was usually too wide.", "Coordinates of k are in the reciprocal axes of the conventional cell."], "caution": "Some of these results are doubtful; see the notes after them.", "values": {"refractive_index_at_long_wavelengths": 2.32, "electronic_permittivity": 5.39, "refractive_index_at_589_nm": 2.4, "refractive_index_at_589_nm_by_polarisation": {"at 27° from c": 2.37, "at 19° from a": 2.41, "along b": 2.43}, "birefringence_at_long_wavelengths": 0.056, "birefringence_at_589_nm": 0.064, "abbe_number": 23, "onset_of_direct_absorption_at_1_per_μm_eV": 4.19, "onset_above_band_gap_eV": 0.37, "onset_of_direct_absorption_at_10_per_μm_eV": 4.48, "direct_absorption_at_589_nm_per_μm": 0, "efficiency_of_an_ideal_solar_cell_0.5_μm_thick_by_direct_absorption_percent": 0.0}, "structure": {"cell": {"a": 16.741, "b": 5.274, "c": 5.402, "beta": 98.08}, "sites": [["Bi", "2a", 0, 0.2319, 0], ["Bi", "2a", 0.1568, 0.2664, 0.5641], ["Bi", "2a", 0.4557, 0.252, 0.7017], ["Sc", "2a", 0.7243, 0.2527, 0.8645], ["Ti", "2a", 0.3254, 0.2511, 0.0946], ["Ti", "2a", 0.5934, 0.2506, 0.224], ["Ti", "2a", 0.8322, 0.257, 0.3633], ["O", "2a", 0.0785, 0.0067, 0.765], ["O", "2a", 0.0809, 0.4937, 0.2697], ["O", "2a", 0.2207, 0.2968, 0.0505], ["O", "2a", 0.3409, 0.0486, 0.7925], ["O", "2a", 0.363, 0.4681, 0.3797], ["O", "2a", 0.4785, 0.1642, 0.1183], ["O", "2a", 0.5678, 0.4573, 0.4683], ["O", "2a", 0.62, 0.0557, 0.8953], ["O", "2a", 0.7046, 0.3754, 0.2333], ["O", "2a", 0.788, 0.0472, 0.6144], ["O", "2a", 0.835, 0.4324, 0.0331], ["O", "2a", 0.9361, 0.1754, 0.4073]], "relaxed_in": "r²SCAN", "starting_structure": "a guess, made by putting other elements into another crystal's structure, and relaxing or resizing it with learned potentials"}, "ground_state": {"method": "r²SCAN", "program": "dft", "energy_above_hull_meV_per_atom": 8, "magnetic_order": "none"}, "notes_on_the_results": {"notes": ["Every transition is moved up by 1.10 eV, which makes the least direct gap 3.88 eV, as in HSE06. The band gap in HSE06 is 3.82 eV, and without phonons nothing is absorbed between the two.", "The transition across r²SCAN's least direct gap, at the zone-boundary point k = (0.5, 0, 0), is forbidden or nearly so: its Kane energy 2|p|²/m is under 0.01 eV. The first transition at that point whose mean Kane energy is 1 eV or more lies 1.02 eV higher.", "Direct absorption that is under 1 per μm, but can still matter in a thick piece, begins at the least direct gap of 3.88 eV.", "Some polarisation reaches 1 per μm at 4.05 eV, and at 4.32 eV all of them do, a spread of 0.27 eV. The first polarisation lies along b and the last at 29° from a, 90° apart.", "Up to 11 eV, the mean ε₂, smoothed by 0.1 eV, has a peak of 7.9 at 8.6 eV.", "Spin–orbit coupling, which is left out, narrows the least direct gap by 0.29 eV, and may move the onsets by as much.", "The remaining notes are on the crystal's structure and ground state.", "Without spin–orbit coupling, a wide gap in r²SCAN of an oxide of Bi is typically within about 10% of the measured edge of absorption."]}, "run_times": {"this_property": ["HSE06 single point with band energies (38 atoms, 30 k-points, bands at 8 k-points): 65 s on 32 vCPUs (AMD EPYC).", "r²SCAN single point with independent-particle optics (38 atoms, 40 k-points, 20-point k-mesh for the optics, 309 bands, k·p interpolation between the k-points): 78 s on 16 vCPUs (AMD EPYC).", "r²SCAN single point with independent-particle optics (38 atoms, 40 k-points, 1 k-point for the optics, 97 empty bands): 38 s on 16 vCPUs (AMD EPYC).", "Together these used 66 vCPU-minutes."]}}